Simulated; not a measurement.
{"formula": "FeSn2", "space_group": "Fddd", "property": "relaxed structure and formation energy", "method": {"name": "r²SCAN", "program": "dft", "known_error": "On magnetic metals in our tests, it missed measured formation enthalpies by 0.08 eV per atom and volumes by 2% on average. Its competing phases and elements may have used any of our builds. Put on one zero, their energies agreed within 0.13 meV per atom in nine of ten, but about one magnetic run in fifty ended in another state."}, "notes": ["A learned potential took the relaxation's first steps, and DFT finished it. No distortion of lower symmetry was looked for, except any that an order of spins or orbitals brings, so the crystal may be unstable against one.", "The values with spin–orbit coupling rest on a further run, with no atom moved and the spins started along c. All the others leave it out.", "The hull is built from a list of measured and predicted phases of these elements, in the same method. Most of those were relaxed by a learned potential and then loosely by DFT, which in a few left the potential's cell as it was.", "In our tests the cohesive energies of 22 transition metals missed by 0.4 eV per atom on average, and a compound carries its elements' errors in proportion.", "The states at the Fermi level are averaged over about 0.1 eV.", "A label such as Sn1 counts that element's sites, in the structure's order.", "The formation energy is relative to ferromagnetic bcc Fe and grey Sn.", "r²SCAN puts the magnetic metals Cr, Fe and Co too low in energy beside many of their compounds, so one that has been made can seem unstable, most of all where that element is among its competing phases. In our tests, the formation energies of CoSb, Co₂P, Zr₂Co, HfCo₂, FeGe, FeSi and Cr₃Si lay about 0.1 to 0.2 eV per atom above measured ones, but those of Pt's alloys with Cr or Fe (CrPt₃, FePt, FePt₃ and Fe₃Pt) lay about as far below. r²SCAN puts grey tin, the reference for Sn, about 0.1 eV per atom too far below white tin, the metal (against the real difference in Mehl et al., arXiv:2010.07168). So a metal's formation energy can be about 0.1 eV too high for each Sn atom, as our fit to measured intermetallics also finds, with a wide scatter. That changes its energy above the hull only where elemental Sn is a competing phase.", "r²SCAN can give a metal moments that are too large, or that the real one lacks, and can choose the wrong order."], "structure": {"origin_choice": 2, "cell": {"a": 5.414, "b": 9.308, "c": 18.752}, "sites": [["Fe", "16g", 0.125, 0.125, 0.2511], ["Sn", "16f", 0.125, 0.2909, 0.125], ["Sn", "16g", 0.125, 0.125, 0.5443]], "relaxed_in": "r²SCAN", "before_relaxation": {"source": "a calculated one from the Alexandria database", "space_group": "Fddd", "origin_choice": 2, "cell": {"a": 5.421, "b": 9.424, "c": 18.28}, "sites": [["Fe", "16g", 0.125, 0.125, 0.2513], ["Sn", "16f", 0.125, 0.2902, 0.125], ["Sn", "16g", 0.125, 0.125, 0.543]]}}, "values": {"formation_energy_eV_per_atom": 0.159, "energy_above_hull_meV_per_atom": 159, "cohesive_energy_eV_per_atom": 3.57, "band_gap_eV": 0.0, "states_at_fermi_level_per_eV_per_atom": 0.4, "unenhanced_sommerfeld_coefficient_mJ_per_K2_per_mol_of_atoms": 0.95, "density_g_per_cm3": 8.25, "volume_Å3_per_atom": 19.69, "magnetic_order": "ferromagnetic", "kind_of_order_is_decided_in_this_method": true, "net_moment_μB_per_formula_unit": 2.31, "formation_energy_with_spin_orbit_eV_per_atom": 0.163, "band_gap_with_spin_orbit_eV": 0.0, "states_at_fermi_level_with_spin_orbit_per_eV_per_atom": 0.43, "dimensions_of_bonding": 3, "is_polar": false, "nearest_neighbours_Å": {"Fe–Fe": 2.69, "Fe–Sn": 2.8}, "neighbours": {"Fe": "2 Fe at 2.69 Å and 8 Sn at 2.80 to 2.84 Å", "Sn1": "4 Fe (2 at 2.80 and 2 at 2.82 Å) and 11 Sn at 3.09 to 3.54 Å", "Sn2": "4 Fe (2 at 2.81 and 2 at 2.84 Å) and 11 Sn at 3.03 to 3.54 Å"}, "lowest_mixture_of_other_formulas": [{"formula": "Sn", "share_of_atoms": 0.667}, {"formula": "Fe", "share_of_atoms": 0.333}], "energy_above_that_mixture_meV_per_atom": 159}, "measured": ["Measured on FeSn2 (I4/mcm): volume 18.97 Å³/atom (diffraction)."], "notes_on_the_results": {"notes": ["Another structure of this formula, a measured one (COD 8102963) in space group I4/mcm, lies 34 meV per atom below the crystal. That structure has a formation energy of 0.125 eV per atom and 19.1 Å³ per atom, and is listed with 6 atoms in its primitive cell. On its own mesh of k-points, that structure's gap is zero in r²SCAN."]}, "run_times": {"relaxation_and_ground_state": ["The learned potential PET-OMat, first guess at the structure, which DFT may not use (12 atoms): 11 s on 4 vCPUs (Intel Xeon).", "r²SCAN single point, 2 runs (12 atoms): 17 s (48 k-points, spin-polarised) and 22 s (240 k-points, light settings) on 4 vCPUs (AMD EPYC).", "r²SCAN single point, 16 runs (spin-polarised): from 8 s (12 atoms, 240 k-points, light settings) to 68 s (24 atoms, 180 k-points, light settings) on 16 vCPUs (AMD EPYC), summing to 7.7 min.", "r²SCAN relaxation, 4 runs (spin-polarised): from 22 s (12 atoms, 160 k-points, 6 steps) to 65 s (24 atoms, 96 k-points, 6 steps) on 16 vCPUs (AMD EPYC), summing to 3.0 min.", "r²SCAN single point with band energies (12 atoms, 384 k-points, bands at 161 k-points, spin-polarised): 31 s on 16 vCPUs (AMD EPYC).", "r²SCAN single point with density of states (12 atoms, 96 k-points, 768-point k-mesh for the density of states, spin-polarised): 20 s on 16 vCPUs (AMD EPYC).", "r²SCAN+SOC single point with density of states (12 atoms, 96 k-points, 768-point k-mesh for the density of states): 77 s on 16 vCPUs (AMD EPYC).", "Together these used 3.5 vCPU-hours."]}}